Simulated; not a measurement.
{"formula": "LaOs2", "space_group": "P6_3/mmc", "property": "relaxed structure and ground state", "method": {"name": "r²SCAN+D4", "program": "dft", "in_general": "The crystal is relaxed with density functional theory in a plane-wave PAW code, using r²SCAN+D4, with spin. That is r²SCAN, a meta-GGA functional, with the D4 correction for dispersion forces. DFT starts from a learned potential's guess (PET-MAD or PET-OMat) where that lies near the starting structure, and from the starting structure too where the guess goes far. A few collinear magnetic orders are tried wherever a moment survives, and the relaxation keeps the starting symmetry unless such an order lowers it. All this is at 0 K, for perfectly ordered crystals, without zero-point energy, spin–orbit coupling or a Hubbard U. D4 adds an attraction between pairs of atoms, whose strength goes by their elements, their numbers of neighbours and their estimated charges, and a term for triples. For many elements the pairs' strength can change abruptly with the number of neighbours, which put steps of up to 40 meV per atom in the energies of their measured crystals as we scaled the cells. Such steps turned up with Be, Na, Mg, K, Ca, Cr, Mn, Fe, Co, Ni, Rb, Sr, Tc, Ru, Pd, In, Sn, Cs, Ba, Eu, Re, Os, Tl and Pb, though seldom with some of them. Smaller ones, of up to about 7 meV per atom, also turned up with some of the other elements, most often Mo and W."}, "notes": ["The dispersion term of r²SCAN+D4 can change abruptly with an atom's number of neighbours. As we scaled measured crystals' cells, this put steps of up to 13 meV per atom in the energies of some with Os. We didn't check this crystal or its elements' references for such a step. One could make its cell and energy wrong."], "values": {"volume_Å3_per_atom": 19.04, "density_g_per_cm3": 15.1, "formation_energy_eV_per_atom": -0.059, "band_gap_eV": 0.0, "magnetic_order": "none"}, "structure": {"cell": {"a": 5.33, "c": 9.285}, "sites": [["La", "4f", "1/3", "2/3", 0.065], ["Os", "2a", 0, 0, 0], ["Os", "6h", 0.831, 0.662, 0.25]], "relaxed_in": "r²SCAN+D4", "starting_structure": "a calculated one from the Materials Project", "before_relaxation": {"space_group": "P6_3/mmc", "cell": {"a": 5.346, "c": 9.327}, "sites": [["La", "4f", "1/3", "2/3", 0.0651], ["Os", "2a", 0, 0, 0], ["Os", "6h", 0.8308, 0.6616, 0.25]]}}, "notes_on_the_results": {"notes": ["Relaxed LaOs₂: space group P6_3/mmc, 12 atoms in the primitive cell, 19.04 Å³ per atom, 15.10 g/cm³", "Neighbours: La has 12 Os (3 at 3.14, 6 at 3.17 and 3 at 3.30 Å) and 4 La (3 at 3.31 and 1 at 3.43 Å). Os1 has 6 Os at 2.80 Å and 6 La at 3.14 Å [icosahedron]. Os2 has 6 Os (2 at 2.63, 2 at 2.70 and 2 at 2.80 Å) and 6 La (4 at 3.17 and 2 at 3.30 Å) [icosahedron].", "Formation energy: −0.059 eV per atom, from double hcp La (space group P6_3/mmc) and hcp Os (space group P6_3/mmc).", "Magnetism: no moments. No lower state came from starting with parallel or opposed spins.", "Band gap (r²SCAN+D4): none, so it is a metal. The density of states at the Fermi level, averaged over about 0.1 eV, is 0.95 per eV per atom."]}, "run_times": {"this_calculation": ["r²SCAN+D4 single point, 8 runs (12 atoms): from 12 s (196 k-points, light settings) to 37 s (196 k-points, spin-polarised, light settings) on 4 vCPUs, summing to 3.0 min.", "r²SCAN+D4 single point, 4 runs (spin-polarised, light settings): from 10 s to 46 s (both of those: 12 atoms, 196 k-points) on 16 vCPUs, summing to 1.8 min.", "r²SCAN+D4 relaxation, 2 runs (12 atoms): 12 s (245 k-points, 9 steps) and 19 s (600 k-points, 4 steps) on 16 vCPUs (Intel Xeon).", "r²SCAN+D4 single point with band energies (12 atoms, 320 k-points, bands at 102 k-points): 9 s on 16 vCPUs (AMD EPYC).", "Together these used 52 vCPU-minutes."]}}